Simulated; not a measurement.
{"material": "amorphous SiO₂/largely crystalline HfO₂ with an oxide layer of 50% Ge and 50% Ho", "family": "dipole layers between amorphous silica and largely crystalline hafnia", "design": {"dopant": "Ho", "codopant": "Ge", "share": 50}, "added_cations_1e14_per_cm2": {"Ge": 3.63, "Ho": 3.63}, "method": "Learned potentials made this structure. NEP89 quenched the two films, and PET-MAD relaxed them, and then, with every mass set to 25 u, melted the middle of the stack at 5000 K, held it at 3200 K for 4.5 ps, cooled it to 1400 K in 9 ps and then to 100 K, and relaxed it. r²SCAN in our DFT code at 500 eV (PAW, Γ point, dipole correction) then relaxed it for up to 12 steps, towards 0.12 eV/Å. Atoms tagged 0 stayed where the potentials put them, and those tagged 2 moved as one body. The undoped stacks' and crystalline oxides' values were calculated beforehand in our DFT code, with the same PAW files. A threshold shift is the vacuum step of a blank, which is the same stack with a layer of HfO₂, less this stack's. The learned potential is poor for open 4f shells, so it melted Y in place of Ho, and only the DFT relaxation tells the two apart. There Ho is trivalent, with its 4f electrons held in the core, so their levels are left out of the gap.", "check_against_measurements": "This method missed its check: for six elements, differences between mean shifts were 0.32 V off, where 0.25 was allowed and predicting no change gives 0.44. That supports a large change's direction, and not its size. The other quantities are unchecked. No measured shift was compared for Ge. No measured shift was compared for Ho.", "limits": "There is no silicon channel, gate metal or fixed charge, and the layer was put at the interface by hand. The potentials have no explicit long-range electrostatics. PET-MAD's energies favour large dipoles more than r²SCAN's do, so it probably exaggerates differences between layers. The slab's free faces can set its gap. The melt's height is fixed by an assumed volume for each oxide, which the added thickness mostly repeats.", "note": "This is one small glass. Its step scatters from glass to glass by 0.6 to 1.2 V, depending on the layer, so only the mean of many is a prediction. A state's shares are as our DFT code divides it among the atoms, and another division would give other shares.", "caution": "Some of these results are doubtful; see the notes after them.", "zero_of_the_shifts": "The blank only adds HfO₂ to HfO₂, which should shift nothing, yet its vacuum step lies 0.26 ± 0.05 V from that of the stack with no layer, for an unknown cause. So the zero of these shifts is unsure by about that much, and those from the blank were mostly more negative than the measured ones. This layer's mean shift is negative from the blank and positive from the stack with no layer, so the calculation doesn't show which way it moves a threshold.", "threshold_shift_of_all_cells_V": {"mean": -0.225, "standard_error": 0.069, "cells": 126, "mean_from_the_stack_with_no_layer": 0.033}, "r2SCAN": {"vacuum_step_hafnia_less_silica_eV": -0.449, "slab_gap_eV": 3.948, "highest_filled_state_shares": {"O": 0.95, "Si": 0.0, "Hf": 0.04, "Ho": 0.0, "Ge": 0.0}, "lowest_empty_state_shares": {"O": 0.61, "Si": 0.06, "Hf": 0.09, "Ho": 0.09, "Ge": 0.15}, "threshold_shift_V": -0.467, "largest_force_left_eV_per_angstrom": 0.073, "dopants": {"Ge": {"effective_coordination_number": 4.02, "oxygen_bond_angstrom": 1.766, "share_of_its_oxygens_on_Si": 0.19, "share_of_its_oxygens_on_Hf": 0.69}, "Ho": {"effective_coordination_number": 4.68, "oxygen_bond_angstrom": 2.223, "share_of_its_oxygens_on_Si": 0.64, "share_of_its_oxygens_on_Hf": 0.45}}, "Si_O_Si_bridges": 40, "oxygens_on_one_Si": 16, "O_O_bonds": 0}, "structure_from_the_learned_potentials": {"cell_angstrom": [10.5, 10.5, 30.0], "elements": "O O O O O O O O O O Si O O Si O Si O Si Si Si O O Si O Si Si O O O O O O O O O Si Si Si Si O O O O Si Si Si Si O O O O O O Si O Si Si Si O Si Si O O O Si O O O O O O O O O Hf O O Hf O O O O Hf Hf O Hf Hf O O O O O O O Hf Hf Hf O O O Hf O O O O Hf O O O O O Hf Hf O O O O Hf O O O Hf Hf O O Hf Hf O O O Hf O Hf O O Hf Hf O Hf O Hf O O O Ho Ho Ge Ho O O O O O O O O O Ge Ge O O O Ge Ho O O", "tags": "1111110101100110011011001100011111101000000011001010110101000101010000002122121222221111211211111221122111122212122222112121221122222111112122111111111111111111111111", "positions_angstrom": [[3.773, 3.958, 14.41], [2.833, 2.875, 16.722], [8.234, 9.825, 10.445], [0.1, 10.037, 11.212], [0.101, 4.444, 10.905], [9.434, 1.006, 13.327], [4.453, 9.65, 7.113], [7.722, 7.711, 13.403], [8.537, 1.467, 6.664], [0.868, 6.877, 10.621], [3.935, 3.972, 16.049], [7.376, 3.233, 5.352], [0.946, 4.693, 7.353], [8.025, 1.258, 14.182], [5.609, 0.632, 11.116], [6.876, 3.673, 9.275], [5.668, 2.308, 6.876], [5.52, 1.879, 12.234], [1.192, 3.276, 10.864], [7.638, 4.477, 6.392], [7.16, 4.707, 10.441], [7.033, 2.1, 9.668], [7.037, 1.801, 6.137], [3.736, 7.984, 9.172], [0.187, 0.716, 12.376], [9.657, 10.04, 9.819], [4.227, 7.091, 6.765], [0.634, 2.072, 6.945], [2.06, 8.692, 7.247], [1.965, 8.139, 16.314], [5.284, 3.274, 16.678], [4.761, 5.954, 11.003], [7.605, 10.219, 14.518], [0.46, 1.99, 11.477], [9.107, 5.474, 13.914], [10.15, 5.696, 7.377], [5.932, 4.92, 11.51], [1.544, 3.213, 7.683], [5.978, 0.838, 9.524], [6.539, 0.26, 5.76], [0.088, 8.867, 9.079], [5.784, 6.479, 8.742], [7.687, 3.846, 7.891], [4.573, 2.698, 8.002], [2.15, 7.271, 14.91], [5.038, 7.211, 9.953], [0.469, 8.68, 7.497], [9.09, 5.178, 6.252], [8.459, 8.854, 17.253], [5.279, 3.87, 8.917], [5.845, 8.33, 10.674], [10.352, 9.984, 6.721], [2.428, 3.51, 11.965], [8.168, 6.228, 12.87], [9.738, 0.863, 8.852], [3.042, 2.908, 13.375], [5.798, 6.813, 7.135], [10.098, 5.915, 10.432], [4.536, 1.378, 8.958], [9.944, 0.983, 7.251], [3.575, 8.362, 7.583], [8.906, 6.427, 11.428], [6.461, 5.6, 6.306], [5.372, 3.412, 11.735], [6.073, 9.755, 6.976], [4.129, 1.72, 13.04], [9.519, 5.755, 8.87], [6.605, 8.215, 6.824], [3.15, 3.108, 7.342], [6.627, 10.364, 8.392], [1.504, 2.949, 9.27], [10.481, 7.232, 6.98], [4.684, 1.282, 22.831], [6.511, 8.594, 19.444], [1.182, 8.003, 24.221], [1.18, 9.256, 22.638], [10.368, 1.88, 17.837], [6.431, 5.418, 23.12], [4.054, 7.632, 19.596], [1.184, 6.531, 22.833], [6.43, 4.043, 24.591], [8.178, 9.258, 22.638], [9.932, 5.42, 23.12], [4.684, 2.751, 24.222], [10.403, 7.002, 17.525], [1.344, 3.825, 20.57], [0.184, 9.04, 16.986], [0.853, 9.649, 18.728], [8.182, 6.534, 22.83], [2.868, 5.126, 20.917], [5.795, 6.179, 18.322], [1.185, 4.005, 22.641], [2.768, 10.17, 20.905], [6.548, 5.342, 20.971], [4.062, 2.301, 18.424], [10.464, 6.593, 19.459], [7.814, 8.427, 15.407], [2.934, 1.603, 24.648], [2.932, 4.044, 24.599], [9.809, 8.084, 15.199], [8.252, 4.282, 20.434], [9.927, 1.605, 24.648], [2.934, 6.855, 24.648], [4.809, 3.742, 19.442], [10.078, 10.249, 21.011], [7.577, 7.239, 18.307], [8.908, 7.82, 19.845], [6.431, 9.295, 24.596], [8.182, 1.286, 22.822], [4.682, 6.533, 22.829], [1.217, 7.708, 20.405], [9.93, 0.169, 23.121], [0.956, 3.399, 17.399], [6.431, 6.852, 24.647], [9.932, 6.854, 24.646], [4.688, 9.258, 22.636], [4.679, 4.006, 22.64], [2.932, 0.169, 23.12], [0.714, 0.123, 15.827], [7.995, 2.333, 15.339], [1.181, 1.281, 22.838], [4.77, 5.611, 20.074], [4.684, 8.002, 24.22], [5.718, 8.569, 16.024], [2.932, 9.296, 24.589], [8.182, 2.753, 24.217], [4.717, 9.506, 20.257], [7.852, 3.01, 18.826], [8.182, 4.011, 22.635], [6.436, 1.602, 24.645], [8.181, 8.003, 24.222], [9.93, 4.046, 24.592], [6.434, 0.166, 23.12], [0.926, 4.789, 18.835], [9.85, 2.745, 20.452], [9.958, 6.069, 15.613], [8.073, 9.551, 20.484], [6.352, 10.481, 21.078], [1.182, 2.754, 24.225], [3.507, 10.302, 15.283], [2.933, 5.416, 23.125], [9.927, 9.296, 24.593], [3.813, 7.319, 14.93], [2.224, 2.58, 19.274], [7.563, 3.914, 16.759], [1.802, 8.468, 11.516], [1.975, 0.444, 14.728], [6.924, 9.374, 12.128], [6.719, 5.455, 12.799], [1.907, 2.178, 14.297], [8.505, 5.51, 18.895], [3.589, 5.346, 16.783], [7.823, 6.383, 16.31], [6.902, 1.616, 13.014], [1.491, 10.492, 13.059], [9.882, 4.247, 16.526], [4.533, 0.46, 18.898], [9.184, 1.807, 19.089], [1.15, 9.459, 20.516], [1.8, 7.891, 13.474], [8.327, 0.359, 19.056], [1.382, 5.865, 15.106], [4.553, 8.961, 14.718], [4.134, 7.329, 17.304], [4.98, 9.251, 13.12], [10.041, 5.212, 21.004]]}, "structure_after_r2SCAN": {"cell_angstrom": [10.5, 10.5, 30.0], "elements": "O O O O O O O O O O Si O O Si O Si O Si Si Si O O Si O Si Si O O O O O O O O O Si Si Si Si O O O O Si Si Si Si O O O O O O Si O Si Si Si O Si Si O O O Si O O O O O O O O O Hf O O Hf O O O O Hf Hf O Hf Hf O O O O O O O Hf Hf Hf O O O Hf O O O O Hf O O O O O Hf Hf O O O O Hf O O O Hf Hf O O Hf Hf O O O Hf O Hf O O Hf Hf O Hf O Hf O O O Ho Ho Ge Ho O O O O O O O O O Ge Ge O O O Ge Ho O O", "tags": "1111110101100110011011001100011111101000000011001010110101000101010000002122121222221111211211111221122111122212122222112121221122222111112122111111111111111111111111", "positions_angstrom": [[3.8, 3.85, 14.346], [2.937, 2.673, 16.62], [8.21, 9.802, 10.408], [0.075, 10.023, 11.19], [0.083, 4.433, 10.894], [9.419, 0.983, 13.289], [4.453, 9.65, 7.113], [7.74, 7.666, 13.349], [8.537, 1.467, 6.664], [0.854, 6.873, 10.624], [4.015, 3.801, 15.979], [7.376, 3.233, 5.352], [0.946, 4.693, 7.353], [8.028, 1.178, 14.188], [5.617, 0.588, 11.1], [6.876, 3.673, 9.275], [5.668, 2.308, 6.876], [5.5, 1.807, 12.245], [1.171, 3.264, 10.856], [7.638, 4.477, 6.392], [7.148, 4.687, 10.452], [7.03, 2.098, 9.66], [7.037, 1.801, 6.137], [3.736, 7.984, 9.172], [0.177, 0.698, 12.352], [9.637, 10.031, 9.806], [4.227, 7.091, 6.765], [0.634, 2.072, 6.945], [2.06, 8.692, 7.247], [2.04, 7.96, 16.217], [5.384, 3.12, 16.538], [4.736, 5.892, 10.972], [7.679, 10.125, 14.518], [0.446, 1.966, 11.446], [9.13, 5.384, 13.77], [10.15, 5.696, 7.377], [5.904, 4.872, 11.51], [1.544, 3.213, 7.683], [5.978, 0.838, 9.524], [6.539, 0.26, 5.76], [0.088, 8.867, 9.079], [5.784, 6.479, 8.742], [7.687, 3.846, 7.891], [4.573, 2.698, 8.002], [2.248, 7.157, 14.787], [5.027, 7.18, 9.964], [0.469, 8.68, 7.497], [9.09, 5.178, 6.252], [8.563, 8.63, 17.193], [5.279, 3.87, 8.917], [5.835, 8.275, 10.719], [10.352, 9.984, 6.721], [2.405, 3.48, 11.948], [8.154, 6.184, 12.804], [9.738, 0.863, 8.852], [3.013, 2.837, 13.336], [5.798, 6.813, 7.135], [10.092, 5.908, 10.425], [4.536, 1.378, 8.958], [9.944, 0.983, 7.251], [3.575, 8.362, 7.583], [8.862, 6.423, 11.357], [6.461, 5.6, 6.306], [5.387, 3.352, 11.761], [6.073, 9.755, 6.976], [4.062, 1.626, 12.959], [9.519, 5.755, 8.87], [6.605, 8.215, 6.824], [3.15, 3.108, 7.342], [6.627, 10.364, 8.392], [1.504, 2.949, 9.27], [10.481, 7.232, 6.98], [4.791, 0.892, 22.682], [6.614, 8.272, 19.291], [1.289, 7.613, 24.071], [1.286, 8.867, 22.488], [10.384, 1.652, 17.661], [6.538, 5.028, 22.971], [4.171, 7.312, 19.445], [1.291, 6.141, 22.684], [6.537, 3.654, 24.441], [8.285, 8.869, 22.488], [10.038, 5.03, 22.971], [4.791, 2.361, 24.073], [10.473, 6.766, 17.394], [1.442, 3.461, 20.412], [0.267, 8.835, 16.888], [0.974, 9.401, 18.618], [8.288, 6.144, 22.681], [2.966, 4.764, 20.76], [5.922, 5.852, 18.145], [1.292, 3.616, 22.491], [2.882, 9.82, 20.773], [6.636, 5.003, 20.812], [4.136, 1.979, 18.278], [10.577, 6.251, 19.302], [7.875, 8.309, 15.356], [3.04, 1.214, 24.499], [3.038, 3.655, 24.45], [9.866, 7.932, 15.093], [8.348, 3.968, 20.301], [10.034, 1.215, 24.498], [3.04, 6.465, 24.499], [4.884, 3.434, 19.264], [10.184, 9.881, 20.876], [7.696, 6.942, 18.182], [9.005, 7.451, 19.741], [6.538, 8.905, 24.447], [8.289, 0.897, 22.673], [4.789, 6.144, 22.68], [1.331, 7.373, 20.214], [10.036, -0.221, 22.972], [0.986, 3.136, 17.182], [6.537, 6.463, 24.498], [10.038, 6.465, 24.497], [4.795, 8.868, 22.486], [4.786, 3.616, 22.49], [3.038, -0.221, 22.971], [0.755, -0.036, 15.754], [8.027, 2.247, 15.342], [1.288, 0.892, 22.688], [4.86, 5.291, 19.915], [4.79, 7.613, 24.071], [5.778, 8.448, 15.977], [3.039, 8.906, 24.44], [8.289, 2.363, 24.067], [4.833, 9.191, 20.122], [7.883, 2.7, 18.726], [8.289, 3.621, 22.485], [6.543, 1.212, 24.496], [8.288, 7.614, 24.072], [10.037, 3.657, 24.443], [6.541, -0.224, 22.971], [1.0, 4.439, 18.672], [9.941, 2.427, 20.292], [10.042, 5.9, 15.458], [8.192, 9.208, 20.35], [6.467, 10.134, 20.931], [1.289, 2.365, 24.076], [3.536, 10.215, 15.244], [3.04, 5.027, 22.976], [10.034, 8.906, 24.444], [3.911, 7.205, 14.822], [2.332, 2.221, 19.148], [7.595, 3.816, 16.77], [1.775, 8.491, 11.466], [2.007, 0.342, 14.667], [6.949, 9.345, 12.126], [6.689, 5.44, 12.783], [1.882, 2.096, 14.269], [8.586, 5.156, 18.7], [3.63, 5.171, 16.702], [7.894, 6.214, 16.175], [6.853, 1.501, 13.055], [1.488, 10.446, 12.996], [9.971, 4.067, 16.336], [4.623, 0.131, 18.749], [9.237, 1.52, 18.938], [1.265, 9.12, 20.381], [1.924, 7.882, 13.391], [8.433, 0.048, 18.953], [1.454, 5.758, 14.888], [4.602, 8.878, 14.693], [4.28, 7.1, 17.202], [5.056, 9.28, 13.131], [10.135, 4.882, 20.847]]}, "notes_on_the_results": {"known_limit": "Where our DFT code holds a lanthanide's 4f shell in the core, it uses pslibrary's PAW files with an added f projector. That projector was set by agreement with VASP, so a repeat in VASP isn't wholly independent. "}, "run_times": ["melt and quench of 2 cells with the learned potential PET-MAD, 64 runs (166 atoms): 2,345 to 5,804 s each on 4 vCPUs (AMD EPYC, Intel Xeon).", "r²SCAN relaxation in our DFT code, 127 runs (166 atoms): 104 to 1,293 s each on 16 vCPUs (AMD EPYC, Intel Xeon).", "HSE06 single point in our DFT code, 4 runs (166 atoms): 643 to 992 s each on 16 vCPUs (AMD EPYC)."]}